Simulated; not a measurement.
{"formula": "NbS2BrCl", "space_group": "P-1", "property": "band gap", "method": {"name": "HSE06, without phonons or spin–orbit coupling, but for the values that name the coupling", "program": "dft", "known_error": "We have no test on such crystals, and in our tests on other compounds of early transition metals HSE06 was usually wider than the measured gap, mostly an edge of absorption, by 0.4 to 1.0 eV."}, "notes": ["Coordinates of k are in the reciprocal axes of the conventional cell."], "structure": {"cell": {"a": 6.403, "b": 6.444, "c": 7.22, "alpha": 64.83, "beta": 87.6, "gamma": 61.17}, "sites": [["Nb", "2i", 0.2454, 0.1228, -0.0007], ["S", "2i", 0.4245, 0.1594, 0.6818], ["S", "2i", 0.4685, 0.7967, 0.8636], ["Br", "2i", 0.0337, 0.663, 0.7564], ["Cl", "2i", 0.1413, 0.7639, 0.2222]], "relaxed_in": "r²SCAN+rVV10", "starting_structure": "a calculated one, made by putting other elements into a structure from the Materials Project or the Crystallography Open Database and relaxing it with the learned potential PET-OMat"}, "values": {"band_gap_eV": 2.43, "gap_type": "direct", "valence_top_at": "zone-boundary point k = (0.5, 0, −0.5)", "conduction_bottom_at": "zone-boundary point k = (0.5, 0, −0.5)", "least_direct_gap_eV": 2.43, "band_gap_with_spin_orbit_eV": 2.42}, "ground_state": {"method": "r²SCAN+rVV10", "program": "dft", "energy_above_hull_meV_per_atom": 1, "band_gap_eV": 1.69, "magnetic_order": "none"}, "notes_on_the_results": {"notes": ["The valence bands are as high at a point near k = (−0.33, 0.1, 0.51), to within 0.01 eV.", "The gap with spin–orbit coupling is HSE06's, less the 0.01 eV that the coupling takes from the gap in r²SCAN on this structure."]}, "run_times": {"this_property": ["HSE06 single point with band energies (10 atoms, 48 k-points, bands at 5 k-points): 19 s on 16 vCPUs (AMD EPYC).", "r²SCAN single point (10 atoms, 48 k-points): 14 s on 4 vCPUs (Intel Xeon 6975P-C).", "r²SCAN single point (10 atoms, 180 k-points): 5 s on 16 vCPUs (AMD EPYC).", "r²SCAN single point with band energies (10 atoms, 48 k-points, bands at 198 k-points): 40 s on 4 vCPUs (Intel Xeon Platinum 8488C).", "r²SCAN single point with band energies (10 atoms, 48 k-points, bands at 38 k-points): 3 s on one H100 GPU.", "r²SCAN+SOC single point with band energies (10 atoms, 48 k-points, with a search for the band edges over many further k-points): 14 s on 16 vCPUs (Intel Xeon).", "Together these used 14 vCPU-minutes and 3 s of an H100.", "Of these, the runs added for a study of the band edges with spin–orbit coupling (methods run: r²SCAN, r²SCAN+SOC) used 8.7 vCPU-minutes and 3 s of an H100.", "A calculation may also rest on runs that weren't added for it."]}}